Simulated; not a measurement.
{"formula": "KFePdO4", "space_group": "P2/m", "property": "orbital make-up of the electronic states", "method": {"name": "r²SCAN+U (U = 2.5 eV on Fe), with Löwdin's projections of the states", "program": "our DFT code", "known_error": "In our tests on eleven compounds of Cr to Ni, VASP's U, which acts on other orbitals than our DFT code's, gave the d states 1 to 9 points more of the valence edge, in one made the lowest empty state another band's, and moved the d states' centre up by up to 0.4 eV and the anion's p down by up to 0.6 in the five where those were compared, while another choice of orbitals often changes a share by 10 to 60% of itself."}, "notes": ["Our DFT code projects the states on free atoms' orbitals, made orthogonal by Löwdin's method, and our own script averages over energy, so counts and shares are approximate.", "A shell's centre is the mean energy of the middle 80% of its filled states, over all its element's atoms, and its marks are the means around their 10% and 90% points. Its count includes its share of the bonds, so a formally empty shell has one too.", "What a shell has below the lowest energy that is counted, as in the 2s bands of N, O and F, is left out, so its count can be short.", "Energies are from the valence-band top, and states are counted down to −12 eV, or −17 for K 3p. A shell may have gaps between its marks, so its centre is a mean and needn't be a level. Weight in a distant band can pull a mark far out, and the centre too.", "The U lowers the filled states of the shell that it acts on and raises the empty ones, so these figures depend on its size.", "The shares of the highest filled and the lowest empty state are means over any states that are degenerate with them. Those within 0.3 eV can differ, since a flatter band nearby can outweigh that state.", "The rest of the states lies in shells that aren't named, such as most elements' outer s, or in no orbital, as between the atoms. Most metals' empty p shells aren't projected on, so their neighbours' counts and shares take in part of that weight.", "The remaining notes are on the crystal's structure and ground state.", "In our tests on oxides, the gap in r²SCAN with a U missed measured ones by 0.5 eV on average, and was about as often too wide as too narrow.", "r²SCAN+U can choose the wrong magnetic order, or give one to a crystal that really has none."], "values": {"filled_shells": {"K 3p": {"electrons_per_atom": 6.0, "centre_eV": -12.64, "lower_mark_eV": -13.2, "upper_mark_eV": -12.4}, "Fe 3d": {"electrons_per_atom": 5.6, "centre_eV": -6.06, "lower_mark_eV": -7.3, "upper_mark_eV": -2.3}, "Pd 4d": {"electrons_per_atom": 7.9, "centre_eV": -4.06, "lower_mark_eV": -6.4, "upper_mark_eV": -1.2}, "O 2p": {"electrons_per_atom": 5.0, "centre_eV": -3.16, "lower_mark_eV": -6.1, "upper_mark_eV": -1.0}}, "shares_within_0.3_eV_of_the_valence_band_top_percent": {"O 2p": 75, "Fe 3d": 15, "Pd 4d": 9, "the rest": 2}, "shares_within_0.3_eV_of_the_conduction_band_bottom_percent": {"Pd 4d": 41, "O 2p": 40, "Fe 3d": 12, "the rest": 7}, "shares_of_the_highest_filled_state_percent": {"O 2p": 77, "Fe 3d": 14, "Pd 4d": 8, "the rest": 1}, "shares_of_the_lowest_empty_state_percent": {"Pd 4d": 43, "O 2p": 39, "Fe 3d": 10, "the rest": 9}}, "structure": {"cell": {"a": 5.227, "b": 3.055, "c": 6.494, "beta": 106.03}, "sites": [["K", "1a", 0, 0, 0], ["Fe", "1g", 0.5, 0, 0.5], ["Pd", "1f", 0, 0.5, 0.5], ["O", "2m", 0.2159, 0, 0.6631], ["O", "2n", 0.2748, 0.5, 0.3341]], "relaxed_in": "r²SCAN+U (U = 2.5 eV on Fe)", "starting_structure": "a calculated one, made by putting other elements into a structure from the Materials Project or the Crystallography Open Database and relaxing it with the learned potential PET-OMat"}, "ground_state": {"method": "r²SCAN+U", "program": "our DFT code", "energy_above_hull_meV_per_atom": 0, "magnetic_order": "antiferromagnetic"}, "notes_on_the_results": {"notes": ["The highest energy at which K 3p holds most of the states is −12.13 eV, and the next band begins 4.65 eV above that.", "The remaining notes are on the crystal's structure and ground state.", "The crystal's relaxation began in space group P-1 with 7 atoms in the primitive cell, and ended within 0.03 Å of the higher symmetry of space group P2/m."]}, "run_times": {"this_property": ["Our DFT code, r²SCAN+U single point with density of states (14 atoms, 96 k-points, 972-point k-mesh for the density of states, spin-polarised): 27 s on 16 vCPUs (AMD EPYC)."]}}